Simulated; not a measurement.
{"formula": "C14H18Cl2N6O6Pd", "space_group": "P-1", "property": "Bader charges", "method": {"name": "r²SCAN+rVV10, with Bader's analysis of the density", "program": "our DFT code", "known_error": "In our tests on over 100 crystals, our DFT code's and VASP's mean charges of an element differed by 0.01 e in the median, and by about 0.3 e at most, in perchlorates, where our DFT code's match a calculation with all the electrons."}, "notes": ["Sites are numbered by element in the order of the structure's list, and are given only where an element's atoms differ by 0.05 e or more.", "A Bader charge is not an oxidation state: in a salt it's usually smaller, and in an alloy it also counts how the atoms share the space.", "Our own script averages the atoms' charges, and gives any maximum of the density on a bond between two like atoms of a non-metal or metalloid to those atoms.", "The remaining notes are on the crystal's structure and ground state.", "In a crystal of molecules, the gap in r²SCAN+rVV10 was typically 35 to 45% narrower than by G₀W₀ in our tests."], "values": {"mean_charges_e": {"Pd": 0.79, "C": 0.63, "O": -0.85, "N": -0.85, "H": 0.1, "Cl": -0.55}, "charges_of_unlike_sites_e": {"C1": 0.39, "C2": 1.03, "C3": 0.37, "C4": 0.47, "C5": 1.08, "C6": 0.41, "C7": 0.64, "O1": -0.67, "O2": -1.16, "O3": -0.71, "N1": -0.77, "N2": -1.21, "N3": -0.57, "H1": 0.06, "H2": 0.09, "H3": 0.06, "H4": 0.08, "H5": 0.18, "H6": 0.13, "H7": 0.04, "H8": 0.08, "H9": 0.13}, "mean_basin_volumes_Å3": {"Pd": 18.6, "C": 8.8, "O": 14.7, "N": 11.4, "H": 6.1, "Cl": 31.4}}, "structure": {"cell": {"a": 7.319, "b": 8.07, "c": 8.921, "alpha": 75.43, "beta": 76.16, "gamma": 70.9}, "sites": [["Pd", "1a", 0, 0, 0], ["C", "2i", 0.0673, 0.4239, 0.311], ["C", "2i", 0.0835, 0.1407, 0.6515], ["C", "2i", 0.2069, 0.7741, 0.4253], ["C", "2i", 0.2281, 0.8374, 0.2664], ["C", "2i", 0.2952, 0.1203, 0.6395], ["C", "2i", 0.3613, 0.526, 0.8499], ["C", "2i", 0.4145, 0.9499, 0.7138], ["O", "2i", 0.0784, 0.2375, 0.3737], ["O", "2i", 0.3642, 0.2418, 0.5634], ["O", "2i", 0.4555, 0.6654, 0.818], ["N", "2i", 0.0122, 0.7867, 0.4727], ["N", "2i", 0.0486, 0.8912, 0.2212], ["N", "2i", 0.3362, 0.8208, 0.7528], ["H", "2i", 0.0842, 0.4937, 0.6669], ["H", "2i", 0.118, 0.4284, 0.1856], ["H", "2i", 0.1643, 0.4628, 0.3625], ["H", "2i", 0.2067, 0.5766, 0.8987], ["H", "2i", 0.3089, 0.7292, 0.5061], ["H", "2i", 0.3585, 0.8501, 0.183], ["H", "2i", 0.3776, 0.4779, 0.7421], ["H", "2i", 0.4371, 0.4194, 0.9347], ["H", "2i", 0.4369, 0.0647, 0.2725], ["Cl", "2i", 0.188, 0.1881, 0.981]], "relaxed_in": "r²SCAN+rVV10", "starting_structure": "a measured one from the Crystallography Open Database"}, "ground_state": {"method": "r²SCAN+rVV10", "program": "our DFT code", "energy_above_hull_meV_per_atom": 443, "magnetic_order": "none"}, "notes_on_the_results": {"notes": ["The remaining notes are on the crystal's structure and ground state.", "Its volume ends 7% smaller than in the measured structure from which it began. The calculation leaves out thermal and zero-point expansion."]}, "run_times": {"this_property": ["Our DFT code, r²SCAN+rVV10 single point with Bader charges (47 atoms, 100 k-points): 30 s on 16 vCPUs (AMD EPYC)."]}}